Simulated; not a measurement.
{"formula": "RuPd4Pt5", "space_group": "P4/mmm", "property": "altermagnetism and spin splitting", "method": {"name": "r²SCAN", "program": "dft", "known_error": "Its classing of a given order agreed with a second analysis for all 137 antiferromagnets in our tests, so it is as sure as the calculated order and structure."}, "notes": ["The values leave out spin–orbit coupling."], "caution": "The crystal's structure or ground state is in some doubt; see the notes after the results.", "values": {"is_altermagnet": false, "largest_spin_moment_within_a_sphere_μB": 0.3}, "structure": {"cell": {"a": 2.754, "c": 19.682}, "sites": [["Ru", "1a", 0, 0, 0], ["Pd", "2g", 0, 0, 0.1972], ["Pd", "2g", 0, 0, 0.3996], ["Pt", "1d", 0.5, 0.5, 0.5], ["Pt", "2h", 0.5, 0.5, 0.0945], ["Pt", "2h", 0.5, 0.5, 0.299]], "relaxed_in": "r²SCAN", "starting_structure": "a calculated one from the Alexandria database"}, "ground_state": {"method": "r²SCAN", "program": "dft", "energy_above_hull_meV_per_atom": 10, "magnetic_order": "antiferromagnetic", "kind_of_order_is_decided_in_this_method": false}, "notes_on_the_results": {"notes": ["In the calculated order, spins are parallel out to 11.70 Å, and opposed in 1/9 of the Pt3–Pt3 pairs at 11.77 Å and in none of the Pd2–Pt1 pairs at 12.01 Å. An element's sites are numbered as they come in the structure. The real crystal's pattern can be another.", "It isn't an altermagnet, since a translation takes one spin's atoms to the other's, which makes the two spins' bands the same at every k-point. None of the orders that were searched is one.", "The remaining notes are on the crystal's structure and ground state.", "The magnetic order is undecided, since the lowest states are too close to rank with confidence. DFT often gives a metal weak moments that the real one lacks, so this one's may not be real.", "The moments vanish in a run with spin–orbit coupling, so the magnetic order that is given may exist only without it."]}}